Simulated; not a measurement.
{"formula": "ScPdPtGa", "space_group": "F-43m", "property": "optical response and colour of a metal", "method": {"name": "r²SCAN", "program": "dft", "known_error": "In our tests on 21 metals, its reflectance near 633 nm missed the measured one by 4 percentage points in the median, but by 19 to 28 in copper, TiN and AuAl₂, and in an earlier test by 38 in VN."}, "notes": ["The spectrum is that of independent particles, without local fields or spin–orbit coupling. The free electrons' damping isn't calculated, but taken as 0.1 eV. The transitions between bands are smeared by 0.1 eV, and their lifetimes, which would smooth peaks and dips, are left out.", "A reflectance is a flat surface's at normal incidence, and the colour is that of its mirror reflection in daylight. They and ε are means over polarisations. The film is free-standing and has that mean ε, and the sunlight is AM1.5G. The sphere is far smaller than the wavelength, and a value for a range is a mean over photon energy. The dip is the lowest clear local minimum from 390 to 750 nm, and its place is only rough.", "The lowest plasmon is taken as the first energy at which ε₁ rises through zero with an ε₂ under 2, or under 5 if that zero is sharp. The strongest peak of energy loss can lie far higher. Over 8 eV ε₁ often grazes zero, so the plasmon can be many eV wide, and another zero could have counted. Its energy hasn't been tested against measurement."], "values": {"unscreened_plasma_energy_of_free_electrons_eV": 5.95, "lowest_plasmon_eV": 13.14, "interband_onset_eV": null, "reflectance_percent": {"450 nm": 33, "550 nm": 42, "633 nm": 61, "650 nm": 62}, "permittivity_at_633_nm": {"ε1": -6.9, "ε2": 9.1}, "dip_in_reflectance": {"wavelength_nm": 510, "reflectance_percent": 32}, "interband_ε2": {"0.5 eV": 48, "0.75 eV": 61, "1 eV": 20, "1.25 eV": 15, "1.5 eV": 14, "2 eV": 8.1, "3 eV": 8.0, "5 eV": 9.3}, "plasmonic_quality_−ε1/ε2_at_633_nm": 0.76, "colour_CIELAB": {"L*": 73, "a*": 14, "b*": 14, "C*": 20}, "sunlight_absorbed_by_an_opaque_piece_percent": 38, "daylight_through_a_10_nm_film_percent": 50, "absorption_of_a_small_sphere_in_water_um2_per_um3": {"400 to 700 nm": 25, "700 to 1350 nm": 5.7}, "mean_interband_ε2_from_800_to_2500_nm": 32}, "structure": {"cell": {"a": 6.345}, "sites": [["Sc", "4a", 0, 0, 0], ["Pd", "4c", 0.25, 0.25, 0.25], ["Pt", "4d", 0.75, 0.75, 0.75], ["Ga", "4b", 0.5, 0.5, 0.5]], "relaxed_in": "r²SCAN", "starting_structure": "a calculated one from the Alexandria database"}, "ground_state": {"method": "r²SCAN", "program": "dft", "energy_above_hull_meV_per_atom": 36, "magnetic_order": "none"}, "notes_on_the_results": {"notes": ["The mean ε₁ first rises through zero at 2.35 eV, but with an ε₂ of 6.2 that is too damped to count as a plasmon. The lowest zero that is sharp, or has little loss, is the plasmon at 13.14 eV.", "Up to 8 eV, the mean ε₂ of the transitions between bands has local peaks of 68 at 0.6 eV, 12 at 4.1 eV, 14 at 5.4 eV and 7.4 at 7.3 eV. It is already over 1 at 0.3 eV, the lowest energy that is looked at, so no onset is given. A clear window, in which it stays under 1 just above the plasmon, is looked for only where the plasmon lies under 5 eV.", "Between 0.5 and 5 eV, a small sphere of it in water absorbs with its most prominent peak at 2.24 eV, where its cross-section for each volume is 36 μm² per μm³ and ε is −2.1 + 6.4i. The sphere's plasmon needs ε₁ near −3.5 and a small ε₂."]}, "run_times": {"this_property": ["r²SCAN single point with independent-particle optics (4 atoms, 1,024 k-points, 66 bands, k·p interpolation between the k-points): 27 s on 4 vCPUs (AMD EPYC)."]}}